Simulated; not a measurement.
{"formula": "CrMoSiO6", "space_group": "P4_2nm", "property": "magnetic ordering temperature, exchange couplings and magnons", "method": {"name": "r²SCAN+U (U = 1 eV on Cr and 2.7 eV on Mo) fit to collinear orders' energies, with a classical Monte Carlo", "program": "The DFT code and UppASD 6.0.2", "known_error": "On oxides and fluorides with a U it was mostly too low, and came within a quarter of the measured ordering temperature for 7 of 9 in our first test but only 1 of 11 in a second, where it gave 0.1 to 2 times the measured one, and it was far too high for a ferromagnetic iodide."}, "notes": ["The couplings are from the energies of collinear orders, with the relaxed crystal held. 25 runs were made, in cells of up to 36 atoms. The k-meshes have 32 to 75 points.", "The magnons are from linear spin-wave theory without anisotropy.", "The Curie–Weiss temperature is much rougher than an ordering temperature, and can have the wrong sign where couplings compete.", "A coupling's neighbours are the number of such pairs that an atom of its first site has, on average.", "With a U the couplings and magnons may still be too strong. Classical spins order too low, which can hide that in the temperature.", "The remaining notes are on the crystal's structure and ground state.", "The gap in r²SCAN+U may be too narrow, but a U on Mo or W can also open a gap in a crystal that is really a metal.", "r²SCAN+U can choose the wrong magnetic order, or give one to a crystal that really has none."], "values": {"neel_temperature_K": 123, "mean_field_temperature_K": 339, "curie_weiss_temperature_K": -78, "model_keeps_the_order": true, "magnon_bandwidth_meV": 161, "fastest_magnon_speed_km_per_s": 18, "slowest_magnon_speed_km_per_s": 9.4, "mean_spins_with_what_they_induce_μB": {"Cr": 3.0, "Mo": 1.0}, "chief_couplings": [{"pair": "Cr–Mo", "distance_Å": 2.88, "neighbours": 1, "spins": "opposed", "J_meV": -63.6}, {"pair": "Cr–Mo", "distance_Å": 3.47, "neighbours": 2, "spins": "parallel", "J_meV": 8.0}, {"pair": "Cr–Mo", "distance_Å": 3.47, "neighbours": 2, "spins": "parallel", "J_meV": 4.9}, {"pair": "Cr–Mo", "distance_Å": 5.29, "neighbours": 4, "spins": "opposed", "J_meV": 0.5}, {"pair": "Cr–Mo", "distance_Å": 6.91, "neighbours": 2, "spins": "opposed", "J_meV": 0.08}, {"pair": "Cr–Cr", "distance_Å": 4.44, "neighbours": 4, "spins": "parallel", "J_meV": 0.46}, {"pair": "Cr–Cr", "distance_Å": 5.37, "neighbours": 4, "spins": "opposed", "J_meV": 0.39}, {"pair": "Cr–Cr", "distance_Å": 5.37, "neighbours": 4, "spins": "opposed", "J_meV": -0.34}, {"pair": "Cr–Cr", "distance_Å": 6.28, "neighbours": 2, "spins": "parallel", "J_meV": -0.2}, {"pair": "Mo–Mo", "distance_Å": 5.37, "neighbours": 4, "spins": "opposed", "J_meV": -0.11}, {"pair": "Mo–Mo", "distance_Å": 5.37, "neighbours": 4, "spins": "opposed", "J_meV": -0.08}, {"pair": "Mo–Mo", "distance_Å": 6.28, "neighbours": 2, "spins": "parallel", "J_meV": -0.45}]}, "structure": {"cell": {"a": 4.44, "c": 8.721}, "sites": [["Cr", "2a", 0, 0, 0], ["Mo", "2a", 0, 0, 0.3297], ["Si", "2a", 0, 0, 0.6632], ["O", "4c", 0.1881, 0.1881, 0.5087], ["O", "4c", 0.1908, 0.1908, 0.816], ["O", "4c", 0.2159, 0.2159, 0.1623]], "relaxed_in": "r²SCAN+U (U = 1 eV on Cr and 2.7 eV on Mo)", "starting_structure": "a calculated one from the Alexandria database"}, "ground_state": {"method": "r²SCAN+U", "program": "dft", "energy_above_hull_meV_per_atom": 70, "magnetic_order": "antiferromagnetic"}, "notes_on_the_results": {"notes": ["They are fitted to E = −Σ J e·e over pairs of unit vectors, so a positive J favours parallel spins. There are 15 couplings, out to 7.3 Å, which take in those of longer bonds. Of the couplings, 3 are too small to tell from none, and taken as none. The fit has no separate term for 5 bonds within that reach, the shortest at 6.28 Å, so their couplings are either missing or taken in by others. The fit misses the energies by 0.07 meV per spin, where those energies span 87 meV per spin.", "All of one atom's couplings add up to: Cr +88.3, Mo +87.0 meV. In such a sum each counts as positive where it favours this order. In the model, parallel spins lie 62 meV per spin above this order, with the structure held.", "In the model this order is stable against every small turn, so no spiral, canting or other order lies lower.", "With the same couplings, quantum spins that all had one S would have mean-field and Curie–Weiss temperatures (S + 1)/S times as large as these classical ones. But the model's moments differ in size, and if the real spins do too, no such factor holds."]}, "run_times": {"this_property": ["r²SCAN+U single point, 18 runs (spin-polarised): from 16 s (18 atoms, 75 k-points) to 56 s (36 atoms, 32 k-points) on 4 vCPUs (AMD EPYC), summing to 9.7 min.", "r²SCAN+U single point, 7 runs (36 atoms, spin-polarised): from 17 s to 36 s (both of those: 45 k-points) on 16 vCPUs (AMD EPYC), summing to 2.6 min.", "UppASD, classical Heisenberg Monte Carlo temperature scan with the model's ground state and spin waves (4 spins and 46 couplings per cell, supercells of some thousands of spins): 29 s on 16 vCPUs (AMD EPYC).", "Together these used 88 vCPU-minutes."]}}